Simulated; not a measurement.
{"formula": "Na2TiSnF8", "space_group": "Cmmm", "property": "electric field gradients and quadrupole couplings", "method": {"name": "r²SCAN", "program": "dft", "known_error": "In our tests on 74 crystals, 83 quadrupole couplings of various elements lay typically 10% from the measured ones, and within 25% four times in five, though small ones can be far off."}, "notes": ["The gradients are for atoms at rest. Vzz is the tensor's principal value of largest size. A coupling is the size of eQVzz/h, for the isotope's tabulated quadrupole moment Q (Stone, IAEA, INDC(NDS)-0833, 2021). A site's number counts its element's sites in the structure's order.", "Spin–orbit coupling is left out, which can move the gradients at and beside Sn. In our tests it moved some heavy elements' by next to nothing, and Bi's in Bi₂Se₃ by over half.", "The remaining notes are on the crystal's structure and ground state.", "The gap of a halide in r²SCAN is typically 25 to 35% too narrow, by our tests."], "caution": "Some of these results are doubtful; see the notes after them.", "structure": {"cell": {"a": 7.06, "b": 7.085, "c": 7.107}, "sites": [["Na", "4k", 0, 0, 0.2465], ["Ti", "2b", 0.5, 0, 0], ["Sn", "2c", 0.5, 0, 0.5], ["F", "4g", 0.2356, 0, 0], ["F", "4h", 0.1904, 0, 0.5], ["F", "8n", 0, 0.3174, 0.1931]], "relaxed_in": "r²SCAN", "starting_structure": "a calculated one from the Alexandria database"}, "values": {"sites": {"Na": {"Vzz_1e21_V_per_m2": -0.54, "asymmetry": 0.32, "Vzz_axis": "along c", "isotope": "23Na", "quadrupole_coupling_size_MHz": 1.37, "highest_NQR_line_MHz": 0.696}, "Ti": {"Vzz_1e21_V_per_m2": 1.86, "asymmetry": 0.75, "isotope": "49Ti", "quadrupole_coupling_size_MHz": 11.1, "highest_NQR_line_MHz": 2.23}, "Sn": {"Vzz_1e21_V_per_m2": -23.4, "asymmetry": 0.3}, "F1": {"Vzz_1e21_V_per_m2": 4.97, "asymmetry": 0.28}, "F2": {"Vzz_1e21_V_per_m2": 1.74, "asymmetry": 0.1}, "F3": {"Vzz_1e21_V_per_m2": -4.61, "asymmetry": 0.89}}}, "ground_state": {"method": "r²SCAN", "program": "dft", "energy_above_hull_meV_per_atom": 91, "magnetic_order": "none"}, "notes_on_the_results": {"notes": ["Where the asymmetry is near 1, Vzz's sign and axis say little."]}, "run_times": {"this_property": ["r²SCAN single point with electric field gradients (12 atoms, 216 k-points): 8 s on 4 vCPUs (AMD EPYC)."]}}